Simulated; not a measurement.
{"formula": "CaY2Te4", "space_group": "Imma", "property": "Bader charges", "method": {"name": "r²SCAN+rVV10, with Bader's analysis of the density", "program": "our DFT code", "known_error": "In our tests on over 100 crystals, our DFT code's and VASP's mean charges of an element differed by 0.01 e in the median, and by about 0.3 e at most, in perchlorates, where our DFT code's match a calculation with all the electrons."}, "notes": ["Sites are numbered by element in the order of the structure's list, and are given only where an element's atoms differ by 0.05 e or more.", "A Bader charge is not an oxidation state: in a salt it's usually smaller, and in an alloy it also counts how the atoms share the space.", "Our own script averages the atoms' charges, and gives any maximum of the density on a bond between two like atoms of a non-metal or metalloid to those atoms.", "The values leave out spin–orbit coupling.", "The remaining notes are on the crystal's structure and ground state.", "Without spin–orbit coupling, a narrow gap in r²SCAN+rVV10 of a compound of Sb, Te, Hg or Tl can be too wide as well as too narrow.", "With spin–orbit coupling a gap in r²SCAN+rVV10 is usually too narrow, so it needn't be nearer the real one than the gap without."], "values": {"mean_charges_e": {"Ca": 1.47, "Y": 1.87, "Te": -1.3}, "charges_of_unlike_sites_e": {"Te1": -1.27, "Te2": -1.33}, "mean_basin_volumes_Å3": {"Ca": 14.6, "Y": 16.4, "Te": 47.7}}, "structure": {"cell": {"a": 8.799, "b": 8.852, "c": 12.258}, "sites": [["Ca", "4a", 0, 0, 0], ["Y", "4b", 0, 0, 0.5], ["Y", "4c", 0.25, 0.25, 0.25], ["Te", "8h", 0, 0.0053, 0.2528], ["Te", "8i", 0.2445, 0.25, 0.5039]], "relaxed_in": "r²SCAN+rVV10", "starting_structure": "a calculated one from the Alexandria database"}, "ground_state": {"method": "r²SCAN+rVV10", "program": "our DFT code", "energy_above_hull_meV_per_atom": 14, "magnetic_order": "none"}, "run_times": {"this_property": ["Our DFT code, r²SCAN+rVV10 single point with Bader charges (14 atoms, 72 k-points): 32 s on 4 vCPUs (AMD EPYC)."]}}